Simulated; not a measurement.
{"formula": "FeCo6Ni5", "space_group": "Immm", "property": "electric field gradients and quadrupole couplings", "method": {"name": "r²SCAN", "program": "our DFT code", "known_error": "In our tests on 74 crystals, none a known magnet or with a U, 83 quadrupole couplings lay typically 10% from the measured ones, but small ones can be far off, and in four salts with nearly degenerate d orbitals Fe's Mössbauer splittings were mostly 1.6 to 3 times too large."}, "notes": ["The gradients are for atoms at rest. Vzz is the tensor's principal value of largest size. A coupling is the size of eQVzz/h, for the isotope's tabulated quadrupole moment Q (Stone, IAEA, INDC(NDS)-0833, 2021). A site's number counts its element's sites in the structure's order.", "The gradients are those of the magnetic state, whose order, uneven filling of the orbitals or slight distortion can give a site a gradient or an asymmetry that the structure's symmetry forbids. Where it makes a site's atoms differ, the largest is given. An NQR line leaves out the hyperfine field of that order, which would split it.", "The remaining notes are on the crystal's structure and ground state.", "r²SCAN puts the magnetic metals Cr, Fe and Co too low in energy beside many of their compounds, so one that has been made can seem unstable, most of all where that element is among its competing phases.", "r²SCAN can give a metal moments that are too large, or that the real one lacks, and can choose the wrong order."], "caution": "Some of these results are doubtful; see the notes after them.", "values": {"sites": {"Fe": {"Vzz_1e21_V_per_m2": -2.46, "asymmetry": 0.56}, "Co1": {"Vzz_1e21_V_per_m2": 2.83, "asymmetry": 0.33, "Vzz_axis": "along a", "isotope": "59Co", "quadrupole_coupling_size_MHz": 28.8, "highest_NQR_line_MHz": 6.09}, "Co2": {"Vzz_1e21_V_per_m2": -2.86, "asymmetry": 0.16, "Vzz_axis": "at 70° to its shortest bond (to Co)", "isotope": "59Co", "quadrupole_coupling_size_MHz": 29.1, "highest_NQR_line_MHz": 6.22}, "Ni1": {"Vzz_1e21_V_per_m2": -1.0, "asymmetry": 0.77, "isotope": "61Ni", "quadrupole_coupling_size_MHz": 3.91, "highest_NQR_line_MHz": 2.14}, "Ni2": {"Vzz_1e21_V_per_m2": -1.17, "asymmetry": 0.29, "isotope": "61Ni", "quadrupole_coupling_size_MHz": 4.59, "highest_NQR_line_MHz": 2.33}, "Ni3": {"Vzz_1e21_V_per_m2": 0.38, "asymmetry": 0.87, "isotope": "61Ni", "quadrupole_coupling_size_MHz": 1.48, "highest_NQR_line_MHz": 0.826}}}, "structure": {"cell": {"a": 3.383, "b": 7.227, "c": 10.562}, "sites": [["Fe", "2a", 0, 0, 0], ["Co", "4h", 0, 0.2466, 0.5], ["Co", "8l", 0, 0.2513, 0.1676], ["Ni", "2d", 0.5, 0, 0.5], ["Ni", "4i", 0, 0, 0.3329], ["Ni", "4j", 0.5, 0, 0.1703]], "relaxed_in": "r²SCAN", "starting_structure": "a calculated one from the Alexandria database"}, "ground_state": {"method": "r²SCAN", "program": "our DFT code", "energy_above_hull_meV_per_atom": 46, "magnetic_order": "ferromagnetic"}, "notes_on_the_results": {"notes": ["By Löwdin's projections, Co1's d orbitals hold 7.75 electrons, and dxy + dx²−y² − (dxz + dyz)/2 − dz² is +0.10, with z along the axis of Vzz; Co2's d orbitals hold 7.74 electrons, and dxy + dx²−y² − (dxz + dyz)/2 − dz² is −0.10, with z along the axis of Vzz. These counts move charge from anions to cations, so they compare only between sites with like neighbours, and to about 0.03 electron. A positive imbalance makes Vzz more positive, but uneven p orbitals, which aren't counted, often outweigh it.", "The gradient at Ni1, Ni2 and Ni3 is less sure than the known error says. In our repeats of gradients over 0.3 × 10²¹ V/m² that passed our other checks, our DFT code's and VASP's sizes differed by over a quarter at 17 of 48 sites of Ni and 12 of 44 of Ir, against 4% of all others.", "At Fe, Ni1, Ni2 and Ni3, a coarser mesh of k-points may change the gradient by up to a quarter, or by 0.04 × 10²¹ V/m² where it is small.", "Where the asymmetry is near 1, Vzz's sign and axis say little."]}, "run_times": {"this_property": ["Our DFT code, r²SCAN single point with electric field gradients, 2 runs (12 atoms, spin-polarised): 68 s (675 k-points) and 1.9 min (1,500 k-points) on 16 vCPUs.", "Our DFT code, r²SCAN single point (12 atoms, 675 k-points, spin-polarised): 53 s on 16 vCPUs (AMD EPYC).", "Together these used 62 vCPU-minutes."]}}